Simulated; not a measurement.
{"formula": "Sc2Mn4Zn3C3", "space_group": "C2/c", "property": "magnetic ground state among collinear orders", "method": {"name": "r²SCAN", "program": "dft", "known_error": "On metals of V to Ni other than oxides and halides in our tests, it told rightly whether a magnet has a net moment or is an antiferromagnet in 82 of 96, made strong magnets' net moments 14% too large on average, and gave moments to 13 of 22 that have no magnetic order. Its competing phases and elements may have used any of our builds. Put on one zero, their energies agreed within 0.13 meV per atom in nine of ten, but about one magnetic run in fifty ended in another state."}, "notes": ["The moments are spins alone, and a site's is that within a sphere whose radius is about 0.4 of its atom's shortest bond.", "A label such as Mn1 counts that element's sites, in the structure's order.", "Plain r²SCAN's moments in the antiferromagnetic metals that we tested were about right where the measured ones are large, but 1 to 2 μB too high where those are about 2 μB or less. Plain r²SCAN also gives moments, small or large, to many metals that have no magnetic order."], "caution": "Some of these results are doubtful; see the notes after them.", "values": {"magnetic_order": "antiferromagnetic", "kind_of_order_is_decided_in_this_method": true, "net_moment_μB_per_formula_unit": 0.0, "site_moments_μB": {"Sc": [0.03, -0.03], "Mn1": [2.04, -2.04], "Mn2": [2.02, -2.02], "Zn1": [0.03, -0.03], "Zn2": [0.03, -0.03]}, "list_of_orders": [{"order": "the ground state's order (spins opposed in all of the Mn1–Mn2 pairs at 2.63 Å, all of the Mn1–Mn1 pairs at 2.64 Å and none of the Mn1–Mn2 pairs at 4.45 Å)", "energy_meV_per_magnetic_atom": -42}, {"order": "spins opposed in all of the Mn1–Mn2 pairs at 2.63 Å, all of the Mn1–Mn1 pairs at 2.64 Å and all of the Mn1–Mn2 pairs at 4.45 Å", "energy_meV_per_magnetic_atom": -36}, {"order": "spins opposed in half of the Mn1–Mn2 pairs at 2.63 Å, half of the Mn1–Mn1 pairs at 2.64 Å and half of the Mn1–Mn2 pairs at 4.45 Å", "energy_meV_per_magnetic_atom": -26}, {"order": "parallel spins", "energy_meV_per_magnetic_atom": 0}]}, "structure": {"cell": {"a": 8.944, "b": 5.166, "c": 13.119, "beta": 103.59}, "sites": [["Sc", "8f", 0.0418, 0.0814, 0.8861], ["Mn", "8f", 0.1086, 0.4065, 0.075], ["Mn", "8f", 0.2298, 0.4209, 0.425], ["Zn", "4e", 0, 0.43, 0.25], ["Zn", "8f", 0.2437, 0.1581, 0.2511], ["C", "4c", 0.25, 0.25, 0], ["C", "8f", 0.0881, 0.2643, 0.4998]], "relaxed_in": "r²SCAN", "starting_structure": "a calculated one from the Open Quantum Materials Database"}, "ground_state": {"method": "r²SCAN", "program": "dft", "energy_above_hull_meV_per_atom": 0}, "notes_on_the_results": {"notes": ["By their coarse meshes of k-points, the list's energies can be several meV off.", "Spins are opposed in all of the Mn1–Mn1 pairs at 2.60 Å and in all of the Mn2–Mn2 pairs at 2.61 Å. The spins form (001) layers 1.9 to 4.5 Å apart, two up and two down.", "This is the lowest state found from 60 collinear starts. The list's distances and energies, per Mn, are from rougher runs with fewer k-points, on the structure relaxed from parallel spins. With the two compared states relaxed and with the full k-points, this state lies 46 meV per Mn below parallel spins. The list leaves out further states, from −19.0 up."]}}